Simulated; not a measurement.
{"formula": "Ba3P3N7", "space_group": "P2/c", "property": "relaxed structure and formation energy", "method": {"name": "r²SCAN", "program": "dft", "known_error": "On compounds other than oxides and halides in our tests, it missed measured formation enthalpies by 0.06 eV per atom and volumes by 1.6% on average. Its competing phases and elements may have used one too. Put on one zero, their energies agreed within 0.13 meV per atom in nine of ten, but about one magnetic run in fifty ended in another state."}, "notes": ["A learned potential took the relaxation's first steps, and DFT finished it. No distortion of lower symmetry was looked for, except any that an order of spins or orbitals brings, so the crystal may be unstable against one.", "The hull is built from a list of measured and predicted phases of these elements, in the same method. Most of those were relaxed by a learned potential and then loosely by DFT, which in a few left the potential's cell as it was.", "A label such as Ba1 counts that element's sites, in the structure's order.", "The formation energy is relative to bcc Ba, black P (measured enthalpies usually start from red P or else from white P, which lies higher) and N₂ molecules.", "Our list of phases has no other structure of this formula, so none was compared.", "The gap in r²SCAN is typically 20 to 30% too narrow, by our tests."], "values": {"formation_energy_eV_per_atom": -1.146, "energy_above_hull_meV_per_atom": 0, "cohesive_energy_eV_per_atom": 4.98, "band_gap_eV": 3.12, "gap_is_direct": false, "least_direct_gap_eV": 3.31, "density_g_per_cm3": 5.11, "volume_Å3_per_atom": 15.08, "magnetic_order": "none", "dimensions_of_bonding": 3, "is_polar": false, "nearest_neighbours_Å": {"P–N": 1.6, "Ba–N": 2.72}, "neighbours": {"Ba1": "10 N at 2.85 to 3.18 Å and 2 P at 3.18 Å [2 more P at 3.50 Å]", "Ba2": "8 N at 2.72 to 3.22 Å [1 more N at 3.47 Å]", "P1": "4 N (2 at 1.63 and 2 at 1.66 Å)", "P2": "4 N at 1.60 to 1.69 Å and 1 Ba at 3.18 Å", "N1": "2 P at 1.66 Å (130° apart) and 2 Ba at 2.79 Å", "N2": "1 P at 1.60 Å and 5 Ba at 2.72 to 3.03 Å", "N3": "2 P at 1.63 and 1.65 Å (127° apart) and 3 Ba (1 at 2.85, 1 at 3.07 and 1 at 3.22 Å)", "N4": "2 P at 1.66 and 1.69 Å (125° apart) and 4 Ba at 2.87 to 3.18 Å"}, "shortest_distances_of_other_pairs_Å": {"Ba–Ba": 3.66}, "lowest_mixture_of_other_formulas": [{"formula": "BaP2N4", "space_group": "Pa-3", "share_of_atoms": 0.538, "formation_energy_eV_per_atom": -1.043, "structure_is_from": "the Materials Project"}, {"formula": "Ba2PN3", "space_group": "P-1", "share_of_atoms": 0.462, "formation_energy_eV_per_atom": -1.112, "structure_is_by_analogy": true}], "energy_above_that_mixture_meV_per_atom": -72}, "structure": {"cell": {"a": 7.162, "b": 7.83, "c": 7.214, "beta": 104.29}, "sites": [["Ba", "2e", 0, 0.0386, 0.25], ["Ba", "4g", 0.2387, 0.394, 0.9589], ["P", "2f", 0.5, 0.1202, 0.25], ["P", "4g", 0.3332, 0.2017, 0.577], ["N", "2f", 0.5, 0.7082, 0.25], ["N", "4g", 0.1244, 0.2772, 0.5696], ["N", "4g", 0.3342, 0.0075, 0.1059], ["N", "4g", 0.3899, 0.2509, 0.3693]], "relaxed_in": "r²SCAN", "before_relaxation": {"source": "a guess, made by putting other elements into another crystal's structure, and relaxing or resizing it with learned potentials", "space_group": "P2/c", "cell": {"a": 7.155, "b": 7.791, "c": 7.212, "beta": 104.03}, "sites": [["Ba", "2e", 0, 0.0417, 0.25], ["Ba", "4g", 0.2384, 0.3919, 0.9597], ["P", "2f", 0.5, 0.1211, 0.25], ["P", "4g", 0.333, 0.2024, 0.5773], ["N", "2f", 0.5, 0.7079, 0.25], ["N", "4g", 0.1245, 0.2775, 0.572], ["N", "4g", 0.3342, 0.008, 0.1065], ["N", "4g", 0.3891, 0.2519, 0.3691]]}}, "notes_on_the_results": {"notes": ["Through its 10 N, Ba1 shares faces with 6 Ba and 2 P, edges with 2 Ba and 4 P, and corners with 6 Ba and 2 P. Through its 8 N, Ba2 shares faces with 2 Ba and 1 P, edges with 7 Ba and 3 P, and corners with 4 Ba and 4 P. Through its 4 N, P1 shares faces with 2 Ba, edges with 2 Ba, and corners with 4 Ba and 4 P (P–N–P 125 to 127°). Through its 4 N, P2 shares a face with 1 Ba, edges with 4 Ba, and corners with 3 Ba and 3 P (P–N–P 125 to 130°).", "The relaxed crystal is itself among the listed phases, one built by analogy with a form of Sr₃P₃N₇.", "No moments survive from a start with parallel spins.", "The band gap is indirect, from a point near k = (0.11, 0.5, −0.44) to the zone-boundary point k = (0, 0.5, 0). The least direct gap lies at a point near k = (0.06, 0, 0.44). Here k is in the reciprocal axes of the conventional cell."]}, "run_times": {"relaxation_and_ground_state": ["The learned potential PET-MAD, first guess at the structure, which DFT may not use (26 atoms): 15 s on 4 vCPUs (AMD EPYC).", "r²SCAN single point, 2 runs (26 atoms): 11 s (30 k-points, spin-polarised) and 16 s (120 k-points) on 16 vCPUs (AMD EPYC).", "r²SCAN relaxation (26 atoms, 30 k-points, 5 steps): 11 s on 16 vCPUs (AMD EPYC).", "r²SCAN single point with band energies, 3 runs (26 atoms, 30 k-points): from 8 s (bands at 15 k-points) to 19 s (bands at 73 k-points) on 16 vCPUs (AMD EPYC), summing to 39 s.", "Together these used 22 vCPU-minutes."]}}